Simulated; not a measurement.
{"formula": "Ca2TiPt7P3", "space_group": "I-4m2", "property": "electric field gradients and quadrupole couplings", "method": {"name": "r²SCAN", "program": "dft", "known_error": "In our tests on 74 crystals, 83 quadrupole couplings of various elements lay typically 10% from the measured ones, and within 25% four times in five, though small ones can be far off."}, "notes": ["The gradients are for atoms at rest. Vzz is the tensor's principal value of largest size. A coupling is the size of eQVzz/h, for the isotope's tabulated quadrupole moment Q (Stone, IAEA, INDC(NDS)-0833, 2021). A site's number counts its element's sites in the structure's order.", "Spin–orbit coupling is left out, which can move the gradients at and beside Pt. In our tests it moved some heavy elements' by next to nothing, and Bi's in Bi₂Se₃ by over half."], "caution": "Some of these results are doubtful; see the notes after them.", "values": {"sites": {"Ca": {"Vzz_1e21_V_per_m2": -0.69, "asymmetry": 0.56, "isotope": "43Ca", "quadrupole_coupling_size_MHz": 0.68, "highest_NQR_line_MHz": 0.141}, "Ti": {"Vzz_1e21_V_per_m2": 0.37, "asymmetry": 0.0, "Vzz_axis": "along c", "isotope": "49Ti", "quadrupole_coupling_size_MHz": 2.24, "highest_NQR_line_MHz": 0.479}, "Pt1": {"Vzz_1e21_V_per_m2": null}, "Pt2": {"Vzz_1e21_V_per_m2": null}, "Pt3": {"Vzz_1e21_V_per_m2": null}, "Pt4": {"Vzz_1e21_V_per_m2": null}, "P1": {"Vzz_1e21_V_per_m2": 1.77, "asymmetry": 0.0}, "P2": {"Vzz_1e21_V_per_m2": 0.38, "asymmetry": 0.25}}}, "structure": {"cell": {"a": 4.02, "c": 27.064}, "sites": [["Ca", "4e", 0, 0, 0.1667], ["Ti", "2a", 0, 0, 0], ["Pt", "2b", 0, 0, 0.5], ["Pt", "4e", 0, 0, 0.293], ["Pt", "4f", 0, 0.5, 0.0706], ["Pt", "4f", 0, 0.5, 0.5717], ["P", "2c", 0, 0.5, 0.25], ["P", "4e", 0, 0, 0.3776]], "relaxed_in": "r²SCAN", "starting_structure": "a calculated one, made by putting other elements into a structure from the Materials Project or the Crystallography Open Database and relaxing it with the learned potential PET-OMat"}, "ground_state": {"method": "r²SCAN", "program": "dft", "energy_above_hull_meV_per_atom": 0, "magnetic_order": "none"}, "notes_on_the_results": {"notes": ["In 10²¹ V/m², Vzz comes out as −3.26 (asymmetry 0.00) at Pt1, +45.5 (asymmetry 0.54) at Pt2, +4.33 (asymmetry 0.53) at Pt3 and +3.59 (asymmetry 0.89) at Pt4. That isn't given as a value, since it's what is left of large parts that cancel, on which our codes have disagreed.", "At Ti, a coarser mesh of k-points changes the gradient by 8%.", "At Ca, P1 and P2, a coarser mesh of k-points may change the gradient by up to a quarter, or by 0.04 × 10²¹ V/m² where it is small.", "Where the asymmetry is near 1, Vzz's sign and axis say little."]}, "run_times": {"this_property": ["r²SCAN single point with electric field gradients (13 atoms, 1,024 k-points): 26 s on 16 vCPUs (AMD EPYC).", "r²SCAN single point with electric field gradients (13 atoms, 400 k-points): 28 s on 4 vCPUs (AMD EPYC).", "Together these used 8.8 vCPU-minutes."]}}